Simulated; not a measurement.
{"formula": "AgBiSe2", "space_group": "R-3m", "property": "refractive index and optical absorption", "method": {"name": "r²SCAN with spin–orbit coupling, by independent particles, with the shift that would give HSE06's gap without the coupling, and without excitons, local fields or phonons", "program": "dft", "known_error": "In our tests it missed 15 measured gaps of compounds of Tl, Pb or Bi by 0.4 eV on average, mostly too low, and eight refractive indices were 4% too high."}, "notes": ["Each transition is smeared by 0.1 eV, which limits how well an onset is placed.", "The remaining notes are on the crystal's structure and ground state.", "A measured crystal that otherwise matches it is reported with a distortion to a lower symmetry, which the calculated one lacks.", "r²SCAN puts Cu's and Ag's filled d levels too high, so such a compound's gap is typically 0.6 to 1.1 eV too narrow, and can close.", "With spin–orbit coupling a gap in r²SCAN is usually too narrow, so it needn't be nearer the real one than the gap without."], "caution": "The crystal's structure or ground state is in some doubt; see the notes after the results.", "values": {"refractive_index_at_long_wavelengths": 4.71, "electronic_permittivity": 22.1, "refractive_index_at_589_nm": 6.03, "refractive_index_at_589_nm_by_polarisation": {"across c": 5.9, "along c": 6.28}, "birefringence_at_long_wavelengths": 0.282, "birefringence_at_589_nm": 0.38, "abbe_number": null, "onset_of_direct_absorption_at_1_per_μm_eV": 1.01, "onset_above_band_gap_eV": 0.55, "onset_of_direct_absorption_at_10_per_μm_eV": 1.34, "direct_absorption_at_589_nm_per_μm": 80, "efficiency_of_an_ideal_solar_cell_0.5_μm_thick_by_direct_absorption_percent": 8.6}, "structure": {"cell": {"a": 4.171, "c": 19.801}, "sites": [["Ag", "3a", 0, 0, 0], ["Bi", "3b", 0, 0, 0.5], ["Se", "6c", 0, 0, 0.2538]], "relaxed_in": "r²SCAN", "starting_structure": "a measured one from the Crystallography Open Database"}, "measured": ["The measured band gap is 0.6 eV, at an unstated temperature, for the crystal whose published structure has space group P-3m1 (quoted by Feng et al., Physical Review B, 2019).", "A measured gap includes the effects of vibrations and of spin–orbit coupling, which usually narrow it, and an optical one is lower again by the exciton's binding. Where the gap is indirect, a value that isn't said to be direct or indirect may be the lowest direct gap."], "ground_state": {"method": "r²SCAN", "program": "dft", "energy_above_hull_meV_per_atom": 0, "magnetic_order": "none"}, "notes_on_the_results": {"notes": ["Every transition is moved up by 0.21 eV, which without the coupling would make the least direct gap 1.40 eV, as in HSE06. The coupling narrows r²SCAN's least direct gap by 0.39 eV, to 0.80 eV, which the shift makes 1.01 eV. It narrows r²SCAN's band gap by 0.27 eV, and the same change turns the 0.73 eV in HSE06 into 0.46 eV.", "All polarisations reach 1 per μm together, at 1.01 eV.", "Up to 8 eV, the mean ε₂, smoothed, has peaks of 42 at 2.2 eV and 22 at 3.4 eV.", "Light of 589 nm lies above the direct gap, so the index there is the real part of a complex one, which we haven't tested and which can change fast with the wavelength. The mean index doesn't rise from 656 nm to 486, where it is 6.14 and 3.41, so it has no Abbe number.", "Sunlight (AM1.5G) offers 66.8 mA/cm² above the band gap of 0.46 eV, of which a film 500 nm thick on a mirror, with no reflection at its front, absorbs 47.5 by direct transitions. With only the radiative loss of a perfect absorber with that gap, a film's efficiency would be 8.6%. With so indirect a gap a real film also absorbs with a phonon's help, as silicon does, and could be far more efficient.", "Without the coupling, by the same functional and shift, absorption would reach 1 per μm at 1.43 eV, which is 0.70 eV above its band gap of 0.73 eV; the spread between polarisations would be 0.29 eV; at 589 nm the absorption would be 23 per μm and the index 6.07; a film's efficiency would be 11.9%.", "The remaining notes are on the crystal's structure and ground state.", "The crystal's relaxation began in space group P-3m1 with 12 atoms in the primitive cell, and ended within 0.03 Å of the higher symmetry of space group R-3m.", "Learned potentials relaxed some other structures of this formula and put them higher, and DFT didn't calculate them, so one may still be lower."]}, "run_times": {"this_property": ["HSE06 single point with band energies (4 atoms, 196 k-points, bands at 7 k-points): 17 s on 16 vCPUs (AMD EPYC).", "HSE06 single point (4 atoms, 196 k-points): 16 s on 16 vCPUs (AMD EPYC).", "r²SCAN+SOC single point with band energies (4 atoms, 196 k-points, with a search for the band edges over many further k-points): 8 s on 16 vCPUs (AMD EPYC).", "r²SCAN+SOC ground state and band symmetries (4 atoms, 6×6×6 k-mesh): 12 s on 16 vCPUs (AMD EPYC).", "r²SCAN+SOC single point with independent-particle optics (4 atoms, 392 k-points, 25,088-point k-mesh for the optics, 38 empty bands): 25 min on 16 vCPUs (AMD EPYC).", "r²SCAN single point with independent-particle optics (4 atoms, 392 k-points, 25,088-point k-mesh for the optics, 19 empty bands): 98 s on 16 vCPUs (AMD EPYC).", "r²SCAN single point with independent-particle optics (4 atoms, 392 k-points, 19 empty bands): 1.8 min on 4 vCPUs (AMD EPYC).", "Together these used 7.5 vCPU-hours."]}}